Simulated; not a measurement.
{"formula": "BiSCl", "space_group": "Pnma", "property": "the gap, split-off energies, and Rashba and valley splittings of an insulator", "method": {"name": "a study of the band edges with spin–orbit coupling, starting from the crystal as relaxed in r²SCAN+rVV10", "program": "dft", "settings": {"functional": "r2SCAN"}, "run_in": "r²SCAN with spin–orbit coupling", "as_run": ["The DFT code calculated the crystal again in r²SCAN with spin–orbit coupling, self-consistently and with no atom moved."], "in_general": "The DFT code finds the band edges self-consistently with spin–orbit coupling, on the ground state's structure. A Rashba or other linear coefficient is half the slope at which the spins' branches part, from where time reversal joins them. In r²SCAN, split-off energies lie typically 5% under the measurements in Carrier and Wei (arXiv:cond-mat/0403409). One giant Rashba splitting matches Sakano's photoemission (arXiv:1205.3005). The gaps are too narrow. The DFT code gives the levels and spins. Our own scripts take their differences and slopes, and take the crystal field out of a split-off energy by Hopfield's model."}, "notes": ["The DFT code calculated the crystal again in r²SCAN with spin–orbit coupling, self-consistently and with no atom moved.", "The crystal has an inversion, which with time reversal keeps every level twofold, so no band's spins are split."], "structure": {"cell": {"a": 7.815, "b": 3.99, "c": 9.898}, "sites": [["Bi", "4c", 0.1394, 0.25, 0.1342], ["S", "4c", 0.3225, 0.25, 0.451], ["Cl", "4c", 0.0175, 0.25, 0.6909]], "relaxed_in": "r²SCAN+rVV10", "starting_structure": "a measured one from the Crystallography Open Database"}, "values": {"band_gap_with_spin–orbit_coupling_in_r²SCAN_in_eV": 1.51, "split-off_energy_of_the_valence_edge_in_r²SCAN_in_eV": null, "spin_splitting_at_the_valence_edge_in_r²SCAN_in_meV": 0, "linear_coefficient_of_the_valence_edge's_spin_splitting_in_r²SCAN_in_eV_Å": 0, "share_of_Rashba's_pattern_in_the_valence_edge's_spins_in_r²SCAN_in_%": 0, "share_of_the_valence_edge's_spins_on_one_axis_in_r²SCAN_in_%": null, "overall_share_of_the_valence_edge's_spins_on_one_axis_in_r²SCAN_in_%": null, "split-off_energy_of_the_conduction_edge_in_r²SCAN_in_eV": null, "spin_splitting_at_the_conduction_edge_in_r²SCAN_in_meV": 0, "linear_coefficient_of_the_conduction_edge's_spin_splitting_in_r²SCAN_in_eV_Å": 0, "share_of_Rashba's_pattern_in_the_conduction_edge's_spins_in_r²SCAN_in_%": 0, "share_of_the_conduction_edge's_spins_on_one_axis_in_r²SCAN_in_%": null, "overall_share_of_the_conduction_edge's_spins_on_one_axis_in_r²SCAN_in_%": null, "valley_splitting_of_the_valence_edge_in_r²SCAN_in_meV": 0}, "notes_on_the_results": {"notes": ["Band gap with the coupling: 1.51 eV, indirect, from a point near k = (0, 0.17, 0) to Γ, against 2.16 eV without it. At the conduction edge's k-point the direct gap is only 85 meV wider. Here k is in the reciprocal axes of the conventional cell.", "Without the coupling, neither edge is a threefold level that lies clear of the other bands, so no split-off energy is given."]}, "run_times": {"this_calculation": ["r²SCAN single point, 2 runs (12 atoms): 6 s (36 k-points) and 9 s (126 k-points) on 4 vCPUs (AMD EPYC).", "r²SCAN single point with band energies (12 atoms, 36 k-points, bands at 68 k-points): 13 s on 16 vCPUs (Intel Xeon).", "r²SCAN single point with band energies (12 atoms, 36 k-points, bands at 21 k-points): 7 s on 4 vCPUs (AMD EPYC).", "r²SCAN+SOC single point with band energies (12 atoms, 36 k-points, with a search for the band edges over many further k-points): 17 s on 16 vCPUs (Intel Xeon).", "Together these used 9.5 vCPU-minutes."]}}